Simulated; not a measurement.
{"formula": "KAlH4P4O14", "space_group": "P-1", "property": "surface energy and band edges", "of": {"face": "(-1 2 2)", "termination": "H (out of HPO), with HO2 (out of HPO6) at 0.83 Å, HPO at 2.14 Å, PO4 (out of HPO6) at 2.37 Å, KAl at 2.75 Å, HPO6 at 3.06 Å, PO (out of HPO) at 3.36 Å and HPO at 4.28 Å beneath it as cut"}, "method": {"name": "r²SCAN+rVV10 on a slab, with HSE06 for the band edges that are marked so", "program": "dft", "known_error": "In our tests on ten faces, ionisation energies were on average 0.4 eV off in HSE06 and 0.8 in r²SCAN, and up to 1.1 and 1.7 too low (MgO), and seven faces' affinities 0.3 and 0.4 eV off on average, and up to 0.9 and 1.2; the surface energy is untested."}, "notes": ["The band edges are the crystal's own, and leave out the face's states in the gap.", "Layers, chains or molecules can stay where the learned potential left them, with forces under the limit, so the outer atoms' moves are unsure.", "The cut isn't flat, but goes round some atoms.", "The cut breaks 8.2 K–O (2.69 to 3.14 Å) and 1.6 Al–O (1.88 Å) bonds per nm², besides 4.9 H···O (1.51 to 1.56 Å) hydrogen bonds, for the two new faces together.", "The slab is bare and stoichiometric. A learned potential (PET-OMat) chose its cut and starting positions, from which r²SCAN+rVV10 relaxed it, with its middle held. A reconstruction may have been missed.", "The remaining notes are on the crystal's structure and ground state.", "The gap in r²SCAN+rVV10 is typically 20 to 30% too narrow, by our tests."], "caution": "Some of these results are doubtful; see the notes after them.", "values": {"surface_energy_J_per_m2": 0.52, "ionisation_energy_eV": 7.14, "electron_affinity_eV": 0.62, "ionisation_energy_hse06_eV": 8.0, "electron_affinity_hse06_eV": 0.17, "gap_at_face_eV": 6.24, "empty_surface_states_below_conduction_bottom_eV": 0.28, "tensile_surface_stress_averaged_over_directions_N_per_m": 0.3, "outer_atoms_move_out_from_slab_middle_A": {"H": -0.05}}, "structure": {"cell": {"a": 4.849, "b": 7.377, "c": 7.648, "alpha": 82.54, "beta": 84.25, "gamma": 74.63}, "sites": [["K", "1a", 0, 0, 0], ["Al", "1c", 0, 0.5, 0], ["H", "2i", 0.1224, 0.7878, 0.4156], ["H", "2i", 0.3093, 0.9965, 0.616], ["P", "2i", 0.3156, 0.2368, 0.3175], ["P", "2i", 0.4214, 0.6085, 0.2294], ["O", "2i", 0.1667, 0.2779, 0.1478], ["O", "2i", 0.1638, 0.1614, 0.4794], ["O", "2i", 0.2483, 0.629, 0.0709], ["O", "2i", 0.2644, 0.4111, 0.8129], ["O", "2i", 0.3054, 0.7807, 0.3364], ["O", "2i", 0.3696, 0.4319, 0.3606], ["O", "2i", 0.3817, 0.8982, 0.7174]], "relaxed_in": "r²SCAN+rVV10", "starting_structure": "a calculated one from the Materials Project", "slab": {"atoms": 192, "thickness_A": 17.1, "surface_cell": {"a": 9.91, "b": 12.94, "gamma": 108.0}}}, "ground_state": {"method": "r²SCAN+rVV10", "program": "dft", "energy_above_hull_meV_per_atom": 0, "magnetic_order": "none"}, "notes_on_the_results": {"notes": ["Relaxing moves K atoms by up to 1.7 Å, so the values are of a face that has rearranged, and may no longer end as it was cut.", "The lowest of the face's empty states lies only 0.89 eV under the vacuum level, and so may reach well outside the face.", "The gap is wider than any in our tests, so the band edges may be off by more than in those."]}, "run_times": {"this_property": ["The learned potential PET-OMat, first guess at the structure, which DFT may not use (24 atoms): 13 s on 4 vCPUs (AMD EPYC).", "The learned potential PET-OMat, screening and relaxations of candidate slabs, 3 runs (at most 128 atoms): from 3.5 min (1 face) to 12 min (16 faces) on 16 vCPUs (Intel Xeon), summing to 20 min.", "r²SCAN+rVV10 relaxation in a fixed cell, 7 runs (cell with vacuum): from 38 s (96 atoms, 6 k-points, 9 steps) to 2.9 min (192 atoms, 4 k-points, 10 steps) on 16 vCPUs (AMD EPYC), summing to 10 min.", "r²SCAN+rVV10 single point, 13 runs: from 7 s (24 atoms, 72 k-points) to 1.7 min (192 atoms, 6 k-points, cell with vacuum) on 16 vCPUs (AMD EPYC), summing to 7.7 min.", "r²SCAN+rVV10 single point with band energies, 4 runs: from 7 s (24 atoms, 40 k-points, bands at 1 k-point) to 3.1 min (192 atoms, 6 k-points, bands at 14 k-points, cell with vacuum) on 16 vCPUs (AMD EPYC), summing to 6.6 min.", "r²SCAN+rVV10 single point with band energies (24 atoms, 24 k-points, bands at 1 k-point): 10 s on 4 vCPUs (AMD EPYC).", "HSE06 single point with band energies (24 atoms, 24 k-points, bands at 2 k-points): 25 s on 16 vCPUs (AMD EPYC).", "HSE06 single point, 3 runs (cell with vacuum): from 90 s (96 atoms, 4 k-points) to 1.8 min (120 atoms, 2 k-points) on 16 vCPUs (AMD EPYC), summing to 4.8 min.", "Together these used 13 vCPU-hours.", "These runs were for 4 cuts of its faces together."]}}